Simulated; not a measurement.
{"formula": "Y4Fe2InGe4", "space_group": "C2/m", "property": "relaxed structure and formation energy", "method": {"name": "r²SCAN", "program": "dft", "known_error": "On magnetic metals in our tests, it missed measured formation enthalpies by 0.08 eV per atom and volumes by 2% on average. Its competing phases and elements may have used one too. Put on one zero, their energies agreed within 0.13 meV per atom in nine of ten, but about one magnetic run in fifty ended in another state."}, "notes": ["A learned potential took the relaxation's first steps, and DFT finished it. No distortion of lower symmetry was looked for, except any that an order of spins or orbitals brings, so the crystal may be unstable against one.", "The hull is built from a list of measured and predicted phases of these elements, in the same method. Most of those were relaxed by a learned potential and then loosely by DFT, which in a few left the potential's cell as it was.", "In our tests the cohesive energies of 22 transition metals missed by 0.4 eV per atom on average, and a compound carries its elements' errors in proportion.", "The states at the Fermi level are averaged over about 0.1 eV.", "A label such as Y1 counts that element's sites, in the structure's order.", "Our list of phases has no other structure of this formula, so none was compared.", "r²SCAN puts the magnetic metals Cr, Fe and Co too low in energy beside many of their compounds, so one that has been made can seem unstable, most of all where that element is among its competing phases. In our tests, the formation energies of CoSb, Co₂P, Zr₂Co, HfCo₂, FeGe, FeSi and Cr₃Si lay about 0.1 to 0.2 eV per atom above measured ones, but those of Pt's alloys with Cr or Fe (CrPt₃, FePt, FePt₃ and Fe₃Pt) lay about as far below.", "r²SCAN can give a metal moments that are too large, or that the real one lacks, and can choose the wrong order."], "structure": {"cell": {"a": 15.742, "b": 4.14, "c": 7.169, "beta": 105.93}, "sites": [["Y", "4i", 0.3462, 0, 0.0787], ["Y", "4i", 0.4195, 0, 0.6372], ["Fe", "4i", 0.2265, 0, 0.598], ["In", "2a", 0, 0, 0], ["Ge", "4i", 0.0684, 0, 0.6477], ["Ge", "4i", 0.1943, 0, 0.2355]], "relaxed_in": "r²SCAN", "before_relaxation": {"source": "a calculated one, made by putting other elements into a structure from the Materials Project or the Crystallography Open Database and relaxing it with the learned potential PET-OMat", "space_group": "C2/m", "cell": {"a": 15.493, "b": 4.252, "c": 7.05, "beta": 107.43}, "sites": [["Y", "4i", 0.3461, 0, 0.0598], ["Y", "4i", 0.4115, 0, 0.6137], ["Fe", "4i", 0.2219, 0, 0.6288], ["In", "2a", 0, 0, 0], ["Ge", "4i", 0.0704, 0, 0.6587], ["Ge", "4i", 0.207, 0, 0.2739]]}}, "values": {"formation_energy_eV_per_atom": -0.719, "energy_above_hull_meV_per_atom": 11, "cohesive_energy_eV_per_atom": 4.69, "band_gap_eV": 0.0, "states_at_fermi_level_per_eV_per_atom": 0.38, "unenhanced_sommerfeld_coefficient_mJ_per_K2_per_mol_of_atoms": 0.9, "density_g_per_cm3": 6.45, "volume_Å3_per_atom": 20.42, "magnetic_order": "ferromagnetic", "kind_of_order_is_decided_in_this_method": true, "net_moment_μB_per_formula_unit": 5.01, "dimensions_of_bonding": 3, "is_polar": false, "nearest_neighbours_Å": {"Fe–Ge": 2.51, "Ge–Ge": 2.57, "Y–Ge": 2.91, "In–Ge": 3.01}, "neighbours": {"Y1": "5 Ge (3 at 2.91 and 2 at 3.00 Å), 2 In at 3.35 Å, 3 Fe (1 at 3.44 and 2 at 3.52 Å) and 4 Y (2 at 3.58, 1 at 3.65 and 1 at 3.69 Å)", "Y2": "6 Ge (2 at 2.95, 2 at 3.04 and 2 at 3.11 Å), 3 Fe (1 at 2.97 and 2 at 3.21 Å), 2 In at 3.29 Å and 3 Y (1 at 3.61, 1 at 3.65 and 1 at 3.69 Å)", "Fe": "4 Ge (1 at 2.51, 2 at 2.54 and 1 at 2.61 Å), 2 Fe at 2.72 Å and 6 Y at 2.97 to 3.52 Å", "In": "4 Ge (2 at 3.01 and 2 at 3.06 Å) and 8 Y (4 at 3.29 and 4 at 3.35 Å)", "Ge1": "1 Ge at 2.57 Å, 1 Fe at 2.61 Å, 6 Y (2 at 2.91, 2 at 2.95 and 2 at 3.11 Å) and 1 In at 3.01 Å", "Ge2": "3 Fe (1 at 2.51 and 2 at 2.54 Å), 5 Y (1 at 2.91, 2 at 3.00 and 2 at 3.04 Å) and 1 In at 3.06 Å"}, "lowest_mixture_of_other_formulas": [{"formula": "YGe", "space_group": "Cmcm", "share_of_atoms": 0.641, "formation_energy_eV_per_atom": -0.977, "structure_is_from": "the Materials Project"}, {"formula": "Fe9Ge", "space_group": "C2/m", "share_of_atoms": 0.173, "formation_energy_eV_per_atom": -0.05, "structure_is_by_analogy": true}, {"formula": "YIn3", "space_group": "Pm-3m", "share_of_atoms": 0.121, "formation_energy_eV_per_atom": -0.528, "structure_is_from": "the Materials Project"}, {"formula": "YFe2Ge2", "space_group": "I4/mmm", "share_of_atoms": 0.065, "formation_energy_eV_per_atom": -0.473, "structure_is_from": "the Materials Project"}], "energy_above_that_mixture_meV_per_atom": 11}, "notes_on_the_results": {"notes": ["The formation energy is relative to hcp Y (ferromagnetic in r²SCAN, unlike the real metal; the moments lower that metal by about 40 meV per Y atom), ferromagnetic bcc Fe, tetragonal In and diamond Ge."]}, "run_times": {"relaxation_and_ground_state": ["r²SCAN single point, 2 runs (11 atoms): 20 s (225 k-points, light settings) and 22 s (48 k-points, spin-polarised) on 4 vCPUs (AMD EPYC).", "r²SCAN single point, 21 runs (spin-polarised): from 11 s (11 atoms, 225 k-points, light settings) to 95 s (44 atoms, 120 k-points) on 16 vCPUs (AMD EPYC), summing to 12 min.", "r²SCAN relaxation, 5 runs (spin-polarised): from 33 s (22 atoms, 84 k-points, 5 steps) to 4.3 min (44 atoms, 120 k-points, 4 steps) on 16 vCPUs (AMD EPYC), summing to 7.9 min.", "r²SCAN single point with band energies (11 atoms, 480 k-points, bands at 282 k-points, spin-polarised): 41 s on 16 vCPUs (AMD EPYC).", "Together these used 5.6 vCPU-hours."]}}